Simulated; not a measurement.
{"formula": "Cr5SnS8", "space_group": "Cm", "property": "altermagnetism and spin splitting", "method": {"name": "r²SCAN", "program": "dft", "known_error": "Its classing of a given order agreed with a second analysis for all 137 antiferromagnets in our tests, so it is as sure as the calculated order and structure."}, "notes": ["These values belong to the calculated collinear order, which may well not be the real one, and another order would have others.", "The values leave out spin–orbit coupling.", "The remaining notes are on the crystal's structure and ground state.", "Without a U, r²SCAN can turn an insulating sulfide or selenide with moments into a metal, as r²SCAN did GaV₄S₈ in our tests, though most such metals had no gap in HSE06 either.", "r²SCAN can give a metal moments that are too large, or that the real one lacks, and can choose the wrong order.", "r²SCAN's large moments on Cr made several metals' volumes over 5% too large in our tests."], "caution": "The crystal's structure or ground state is in some doubt; see the notes after the results.", "values": {"is_altermagnet": false, "largest_spin_moment_within_a_sphere_μB": 2.83}, "structure": {"cell": {"a": 18.052, "b": 3.441, "c": 8.627, "beta": 103.57}, "sites": [["Cr", "2a", 0, 0, 0], ["Cr", "2a", 0.0446, 0, 0.3518], ["Cr", "2a", 0.3469, 0, 0.021], ["Cr", "2a", 0.635, 0, 0.6857], ["Cr", "2a", 0.6843, 0, 0.0437], ["Sn", "2a", 0.8113, 0, 0.5737], ["S", "2a", 0.1044, 0, 0.8625], ["S", "2a", 0.1701, 0, 0.5238], ["S", "2a", 0.2568, 0, 0.1879], ["S", "2a", 0.4308, 0, 0.8433], ["S", "2a", 0.5138, 0, 0.5101], ["S", "2a", 0.5788, 0, 0.1702], ["S", "2a", 0.7713, 0, 0.8582], ["S", "2a", 0.9175, 0, 0.1778]], "relaxed_in": "r²SCAN", "starting_structure": "a calculated one from the Alexandria database"}, "ground_state": {"method": "r²SCAN", "program": "dft", "energy_above_hull_meV_per_atom": 53, "magnetic_order": "antiferromagnetic", "kind_of_order_is_decided_in_this_method": false}, "notes_on_the_results": {"notes": ["In the calculated order, spins are opposed in all of the Cr1–Cr2 pairs at 2.95 Å and in none of the Cr4–Cr5 pairs at 3.01 Å. An element's sites are numbered as they come in the structure. The real crystal's pattern can be another.", "It isn't an altermagnet, since a translation takes one spin's atoms to the other's, which makes the two spins' bands the same at every k-point. None of the orders that were searched is one.", "The remaining notes are on the crystal's structure and ground state.", "The magnetic order is undecided, since the lowest states are too close to rank with confidence.", "The ground state's Fermi level lies about 0.7 eV above a gap of about 0.4 eV, with 2 electrons between them for every 28 atoms."]}}